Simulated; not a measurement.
{"formula": "AsP3", "space_group": "Cm", "property": "phonon spectrum", "method": {"name": "harmonic phonons by finite displacements in r²SCAN+rVV10", "program": "The DFT code for the forces and phonopy 4.13 for the interpolation, with our own scripts for the force constants and sums", "known_error": "In our tests of r²SCAN on insulators without moments, the highest optical frequency at Γ, without any longitudinal shift, was typically 1.3% from the measured one (91 crystals) and the entropy at 298 K 1.2% (62), with nine in ten within about 6 and 4%, but one soft polar mode was 30% too low."}, "notes": ["The force constants are from frozen waves at 6 distinct wavevectors, on a superlattice that is at least 6 Å across. The softest waves were calculated again with more k-points.", "The band gap in r²SCAN+rVV10 is too small for Born charges, so the LO–TO splitting is left out near Γ, and the top of each band of modes may be too low. So may the highest frequency, and any gap between the bands may be too wide or not be real.", "The sums over the modes are given whether or not the crystal survives to each temperature, and leave out anharmonicity and thermal expansion.", "An instability between the calculated wavevectors could be missed, as could a weak one to a uniform strain.", "The Debye temperature is that of a Debye spectrum with the same mean frequency, and can lie far from the usual one, which rests on the sound waves.", "A negative frequency is an imaginary one.", "Wavevectors q are in the reciprocal axes of the conventional cell."], "caution": "Some of these results are doubtful; see the notes after them.", "values": {"has_imaginary_modes": false, "highest_frequency_cm-1": 500, "optical_frequencies_at_gamma_cm-1": [116, 121, 163, 333, 335, 392, 408, 442, 499], "frequencies_at_zone_boundary_cm-1": {"q = (1, 0, 0)": [38, 38, 57, 111, 133, 166, 333, 334, 393, 409, 441, 500], "q = (0, 0, 1/2)": [49, 57, 88, 117, 156, 183, 329, 341, 384, 395, 424, 465], "q = (1, 0, 1/2)": [53, 65, 89, 119, 151, 181, 330, 338, 385, 395, 421, 468], "q = (1/2, 1/2, 0)": [89, 106, 138, 158, 187, 205, 330, 331, 352, 388, 395, 413], "q = (1/2, 1/2, 1/2)": [99, 106, 116, 136, 176, 177, 324, 336, 371, 391, 423, 450]}, "dispersion_cm-1": {"(ζ, 0, 0)": {"ζ = 0": [0, 0, 0, 116, 121, 163, 333, 335, 392, 408, 442, 499], "ζ = 1/4*": [15, 15, 21, 118, 120, 164, 333, 335, 393, 408, 442, 499], "ζ = 1/2*": [27, 27, 40, 116, 124, 165, 333, 334, 393, 409, 441, 499], "ζ = 3/4*": [35, 35, 52, 113, 130, 166, 333, 334, 393, 409, 441, 500], "ζ = 1": [38, 38, 57, 111, 133, 166, 333, 334, 393, 409, 441, 500]}, "(0, ζ, 0)": {"ζ = 0": [0, 0, 0, 116, 121, 163, 333, 335, 392, 408, 442, 499], "ζ = 1/4*": [28, 90, 107, 111, 138, 202, 327, 342, 369, 405, 418, 457], "ζ = 1/2*": [91, 105, 138, 158, 187, 206, 330, 331, 352, 388, 395, 413], "ζ = 3/4*": [57, 99, 109, 124, 141, 197, 326, 344, 369, 406, 417, 456], "ζ = 1": [38, 38, 57, 111, 133, 166, 333, 334, 393, 409, 441, 500]}, "(0, 0, ζ)": {"ζ = 0": [0, 0, 0, 116, 121, 163, 333, 335, 392, 408, 442, 499], "ζ = 1/8*": [-17, 30, 50, 113, 121, 168, 332, 335, 391, 406, 440, 494], "ζ = 1/4": [29, 62, 79, 106, 120, 183, 331, 337, 389, 401, 435, 479], "ζ = 3/8*": [16, 79, 79, 119, 139, 185, 330, 338, 385, 397, 429, 470], "ζ = 1/2": [49, 57, 88, 117, 156, 183, 329, 341, 384, 395, 424, 465]}}, "density_of_states": {"bin_width_cm-1": 25, "percent_of_modes": [1, 3, 5, 8, 11, 8, 6, 6, 2, 0, 0, 0, 3, 12, 6, 7, 10, 7, 2, 1]}, "mean_frequency_cm-1": 253, "mean_frequency_by_element_cm-1": {"As": 163, "P": 283}, "debye_temperature_of_the_mean_frequency_K": 485, "widest_gap_cm-1": 105, "branch_groups": [{"branches": 6, "range_cm-1": [0, 218], "kinetic_energy_percent": {"P": 62, "As": 38}}, {"branches": 6, "range_cm-1": [323, 500], "kinetic_energy_percent": {"P": 88, "As": 12}}], "zero_point_energy_meV_per_atom": 47.0, "vibrational_free_energy_meV_per_atom": {"50 K": 46, "100 K": 43, "200 K": 28, "298 K": 4, "600 K": -109, "1000 K": -317}, "vibrational_entropy_J_per_K_mol_atoms": {"50 K": 3.3, "100 K": 9.0, "200 K": 19.4, "298 K": 27.4, "600 K": 43.5, "1000 K": 55.9}, "isochoric_heat_capacity_J_per_K_mol_atoms": {"50 K": 5.6, "100 K": 11.3, "200 K": 18.5, "298 K": 21.5, "600 K": 24.0, "1000 K": 24.6}, "isochoric_specific_heat_at_298_K_J_per_g_K": 0.512, "mean_on_site_force_constant_N_per_m": {"As": 174, "P": 180}, "rms_displacement_along_one_axis_at_298_K_Å": null, "rms_displacement_along_one_axis_at_0_K_Å": null, "rms_displacement_by_axis_at_298_K_Å": null}, "structure": {"cell": {"a": 10.968, "b": 3.35, "c": 5.804, "beta": 121.92}, "sites": [["As", "2a", 0, 0, 0], ["P", "2a", 0.1423, 0, 0.8021], ["P", "2a", 0.5143, 0, 0.5098], ["P", "2a", 0.6437, 0, 0.3128]], "relaxed_in": "r²SCAN+rVV10", "starting_structure": "a calculated one from the Alexandria database"}, "ground_state": {"method": "r²SCAN+rVV10", "program": "dft", "energy_above_hull_meV_per_atom": 61, "magnetic_order": "none"}, "notes_on_the_results": {"notes": ["With so small a gap the electrons are smeared by 0.15 eV, as a metal's are, which can put some of them across it.", "No mode is imaginary at the wavevectors that were calculated. Between them the interpolation dips to 25i cm⁻¹ in a few modes, which is probably its own error. Calculated directly at q = (0, 0, 1/4), where it gave 24i, the lowest mode is 29 cm⁻¹.", "The zone's boundary is listed only where a wave doubles the cell. The softest mode there has 54% of its kinetic energy on P and 46% on As.", "The displacements are unsettled and may be far off, and the sums at 50 to 200 K are less sure than the rest, since they rest on the longest waves, which the interpolation makes too soft.", "The dispersion's lines are in the reciprocal axes of the conventional cell, and run from Γ up to the wave that doubles the primitive cell. A point with * is interpolated, which is least sure for the lowest branches, and can make a real mode imaginary. On a superlattice under 10 Å across, a low mode with * can be off by half or more, as one was in our test of HfVGe. Here the interpolation may well make the lowest modes too soft. Without the LO–TO splitting, its longitudinal modes may be too low at ζ = 0, and any interpolated point is less sure.", "The remaining notes are on the crystal's structure and ground state.", "In r²SCAN+rVV10, a gap as narrow as this crystal's is often half the real one, or less."]}, "run_times": {"this_property": ["r²SCAN+rVV10 single point, 83 runs: from 14 s (4 atoms, 1,792 k-points) to 58 s (8 atoms, 1,920 k-points) on 16 vCPUs (AMD EPYC), summing to 40 min.", "phonopy, phonon spectrum and thermal properties from given force constants (4 atoms): 2 s on 4 vCPUs (AMD EPYC).", "phonopy, phonon density of states from given force constants (4 atoms): 1 s on 4 vCPUs (AMD EPYC).", "phonopy, phonon dispersion from given force constants (4 atoms): 1 s on 4 vCPUs (AMD EPYC).", "Together these used 11 vCPU-hours."]}}